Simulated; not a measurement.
{"formula": "CsNpVI6", "space_group": "P312", "property": "refractive index and optical absorption", "method": {"name": "r²SCAN+U+rVV10 by independent particles, moved to HSE06's gap, without excitons, local fields, phonons or spin–orbit coupling", "program": "dft", "known_error": "We have no test on magnets, and in our tests on 54 other crystals with direct gaps over 1.2 eV, it missed the refractive index measured below the gap by 3% on average."}, "notes": ["Spin–orbit coupling, which is left out, splits a partly filled f shell, and may change the gap and this spectrum markedly.", "The onsets share the error of HSE06's gap. We have no test on such magnets, and in our tests on four magnetic dioxides of actinides HSE06 missed the measured gap by 0.3 eV on average.", "Coordinates of k are in the reciprocal axes of the conventional cell.", "The remaining notes are on the crystal's structure and ground state.", "A partly filled 5f shell has several states in r²SCAN, and a calculation can end in one that is up to 0.1 eV per atom above the lowest, with another gap and another ranking of the magnetic orders.", "The ground state's moments on neptunium are the spins alone, without the orbital moments that spin–orbit coupling brings. The real moments on neptunium, and their order, may be quite different, or they may vanish.", "r²SCAN puts the filled 5f levels of neptunium too high and the empty ones too low, so the real gap may be much wider than r²SCAN's, as it was by 1.5 to 2 eV in our tests of three dioxides.", "r²SCAN+U+rVV10 can choose the wrong magnetic order, or give one to a crystal that really has none."], "caution": "The crystal's structure or ground state is in some doubt; see the notes after the results.", "structure": {"cell": {"a": 7.665, "c": 8.576}, "sites": [["Cs", "1a", 0, 0, 0], ["Np", "1d", "1/3", "2/3", 0.5], ["V", "1f", "2/3", "1/3", 0.5], ["I", "6l", 0.3696, 0.0238, 0.6983]], "relaxed_in": "r²SCAN+U+rVV10 (U = 1 eV on V)", "starting_structure": "a calculated one from the Alexandria database"}, "values": {"refractive_index_at_long_wavelengths": 1.83, "electronic_permittivity": 3.35, "refractive_index_at_589_nm": 1.87, "refractive_index_at_589_nm_by_polarisation": {"across c": 1.89, "along c": 1.84}, "birefringence_at_long_wavelengths": 0.043, "birefringence_at_589_nm": 0.052, "abbe_number": 27, "onset_of_direct_absorption_at_1_per_μm_eV": 4.53, "onset_above_band_gap_eV": 1.03, "onset_of_direct_absorption_at_10_per_μm_eV": 4.63, "direct_absorption_at_589_nm_per_μm": 0, "efficiency_of_an_ideal_solar_cell_0.5_μm_thick_by_direct_absorption_percent": 0.2}, "ground_state": {"method": "r²SCAN+U+rVV10", "program": "dft", "energy_above_hull_meV_per_atom": 70, "magnetic_order": "ferrimagnetic"}, "notes_on_the_results": {"notes": ["Every transition is moved up by 1.73 eV, which makes the least direct gap 3.62 eV, as in HSE06. The band gap in HSE06 is 3.51 eV, and without phonons nothing is absorbed between the two.", "The transition across r²SCAN+U+rVV10's least direct gap, at a point near k = (0, 0, 0.16), is forbidden or nearly so: its Kane energy 2|p|²/m is under 0.01 eV. The first transition at that point whose mean Kane energy is 1 eV or more lies 1.24 eV higher.", "Direct absorption that is under 1 per μm, but can still matter in a thick piece, begins at the least direct gap of 3.62 eV.", "The polarisations' onsets lie close together: their spread, from where one reaches 1 per μm to where all do, is 0.07 eV.", "Up to 11 eV, the mean ε₂, smoothed by 0.1 eV, has peaks of 1.7 at 4.8 eV, 4.1 at 7.3 eV and 5.3 at 8.8 eV.", "In a magnet one shift for all transitions is crude, and those within an ion's own shell, which colour many such crystals, are missing. With Np, spin–orbit coupling could lower the edge by anything from almost nothing to about 1.2 eV, and no value from this spectrum is corrected for that. If p, d or f levels of Np and I form a band edge, spin–orbit coupling mixes them, which can brighten a weak or forbidden transition, though not one that parity forbids. r²SCAN+U+rVV10 misplaces the f levels of Np, so the transitions from or to them are unreliable.", "The remaining notes are on the crystal's structure and ground state.", "A further run with spin–orbit coupling ended with markedly other moments than the ground state's, which may or may not be the coupling's doing."]}, "run_times": {"this_property": ["HSE06 single point with band energies (9 atoms, 3×3×3 k-mesh, bands at 5 k-points, spin-polarised): 7.1 min on 16 vCPUs (Intel Xeon).", "HSE06 single point with band energies (9 atoms, 3×3×3 k-mesh, bands at 5 k-points, spin-polarised): 5.0 min on 32 vCPUs (Intel Xeon).", "PBEsol+U single point, 6 runs (9 atoms, 2×2×2 k-mesh, spin-polarised): 31 s to 4.0 min each on 4 vCPUs (Intel Xeon), summing to 13 min.", "PBEsol+U search for the lowest filling of the orbitals (9 atoms, 2×2×2 k-mesh, spin-polarised, light settings): 3.0 min on 4 vCPUs (Intel Xeon).", "r²SCAN+U+rVV10 single point with independent-particle optics, 2 runs (9 atoms, 5×5×5 k-mesh, spin-polarised): 99 s (1 k-point for the optics, 40 empty bands) and 4.7 min (88 empty bands, k·p interpolation between the k-points) on 16 vCPUs.", "Together these used 7.3 vCPU-hours."]}}